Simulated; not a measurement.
{"material": "Pb(111) on W-ended WC(0001) (tungsten carbide structure)", "family": "metal films on conducting carbides and nitrides", "design": {"metal": "Pb(111)", "substrate": "WC(0001):W"}, "interface": "Pb(111) on W-ended WC(0001) (tungsten carbide structure)", "metal_structure": "fcc", "model": "A clean film on a clean face, at 0 K. It is strained to a common cell with at least six of its atoms to a layer, and never to a smaller one or a multiple of that, even where the two lattices match, so it usually meets the face at many different sites. The work of adhesion is the work to part them, or twice the metal's surface energy if that is less. The contact angle follows from it by the Young–Dupré equation.", "method": "r²SCAN+rVV10 with PAW at 450 eV, in the DFT code. The learned potential PET-MAD searched for the face's reconstruction and the film's placing, and DFT relaxed the lowest that it found, with the ceramic's lower half held and the film's outer layers rigid. There is no dipole correction. Each material's crystal and surface energy, and an insulator's band edges, were calculated once beforehand, and aren't among this design's timed runs.", "check_against_measurements": {"summary": "The work of adhesion was compared with published wetting, mostly read at second hand (Samsonov 1980, Xiao 1996, Nicholas 1998, Frage 2002, and others). Nearly all is of liquid drops, whose works were divided by 0.78, the median ratio of the liquids' measured tensions to the calculated surface energies. Only six pairs on these crystals were scored, too few for a verdict. Changes between Ag, Cu, Co and Ni on TiN were 0.89 J/m² off, against 1.68 for predicting none. The one change of substrate was 2.7 J/m² off, against a single doubtful angle for Co on ZrN, so the least change is supported only for a change of metal. On TiN and TiC, Ag, Cu, Co and Sn came out 0.5 to 1.2 J/m² too high. Pairs that reacted in the laboratory or were disputed were left out, though some are allowed here, such as Co on TiC. The angle was not scored, and the height is unchecked. Those six are all on the rock salt structure. Two that were found later, Cu on Mo₂C and Ag on Ti₂SnC, were missed by 0.1 and 0.2 J/m². The second was calculated to wet fully, so its value is just twice silver's surface energy. The other structures are unchecked, as are films of Sb, Bi and compounds.", "properties": {"work of adhesion": {"bar": "missed, with an error in a change of 1.30 J/m² where at most 0.45 was allowed, on 4 independent changes where 8 were needed", "least_change_taken_as_resolved": "1.5 J/m²"}}}, "work_of_adhesion_J_per_m2": 0.93, "work_to_part_J_per_m2": 2.34, "work_to_part_before_sides_relax_J_per_m2": 2.77, "work_to_part_by_PET_MAD_J_per_m2": 2.37, "given_back_as_sides_relax_J_per_m2": {"film": 0.41, "ceramic": 0.03}, "contact_angle_degrees": 0, "metal_surface_energy_J_per_m2": 0.47, "ceramic_surface_energy_mean_of_both_faces_J_per_m2": 5.39, "first_layer_above_highest_ceramic_atom_angstrom": 2.47, "first_layer_to_nearest_ceramic_atom": {"Pb–W": {"least_angstrom": 2.78, "mean_angstrom": 2.88, "film_atoms": 9, "film_atoms_near_the_least": 9, "near_means_within_angstrom": 0.35}, "Pb–C": {"least_angstrom": 3.87, "mean_angstrom": 3.96, "film_atoms": 9, "film_atoms_near_the_least": 9, "near_means_within_angstrom": 0.35}}, "in_the_top_angstrom_of_a_cell_of_the_bare_face": "1 W", "area_angstrom2": 95.1, "film_principal_strains": [-0.0027, -0.0027], "angle_as_laid_between_film_shortest_in_plane_bond_and_face_shortest_repeat_degrees": 13.9, "k_mesh": [3, 3, 1], "structure_relaxed_by_PET_MAD": {"cell_angstrom": [[-10.173, 2.517, 0.0], [-7.267, -7.552, 0.0], [0.0, 0.0, 29.431]], "elements": ["W", "W", "W", "W", "W", "W", "W", "W", "W", "W", "W", "W", "W", "C", "C", "C", "C", "C", "C", "C", "C", "C", "C", "C", "C", "C", "W", "W", "W", "W", "W", "W", "W", "W", "W", "W", "W", "W", "W", "C", "C", "C", "C", "C", "C", "C", "C", "C", "C", "C", "C", "C", "W", "W", "W", "W", "W", "W", "W", "W", "W", "W", "W", "W", "W", "C", "C", "C", "C", "C", "C", "C", "C", "C", "C", "C", "C", "C", "Pb", "Pb", "Pb", "Pb", "Pb", "Pb", "Pb", "Pb", "Pb", "Pb", "Pb", "Pb", "Pb", "Pb", "Pb", "Pb", "Pb", "Pb", "Pb", "Pb", "Pb", "Pb", "Pb", "Pb", "Pb", "Pb", "Pb", "Pb", "Pb", "Pb", "Pb", "Pb", "Pb", "Pb", "Pb", "Pb"], "positions_angstrom": [[-14.579, -5.053, 12.257], [-13.099, -2.545, 12.33], [-11.599, -0.003, 12.334], [-11.633, -5.03, 12.282], [-10.159, -2.528, 12.282], [-8.679, -0.034, 12.264], [-8.722, -5.038, 12.339], [-7.261, -2.519, 12.285], [-5.8, 0.049, 12.259], [-5.828, -5.048, 12.282], [-4.377, -2.492, 12.329], [-2.905, 0.015, 12.282], [-7.266, -7.56, 12.281], [-7.266, 0.836, 10.881], [-13.098, -4.187, 10.91], [-11.641, -1.68, 10.929], [-4.347, 0.856, 10.89], [-10.171, -4.197, 10.912], [-8.712, -1.698, 10.893], [-8.722, -6.71, 10.91], [-7.272, -4.2, 10.912], [-5.801, -1.67, 10.912], [-16.01, -4.195, 10.888], [-4.359, -4.186, 10.927], [-2.901, -1.689, 10.928], [-10.173, 0.818, 10.913], [-14.538, -5.031, 9.462], [-13.084, -2.513, 9.479], [-11.629, -0.006, 9.48], [-11.628, -5.028, 9.466], [-10.176, -2.519, 9.47], [-8.723, -0.005, 9.463], [-8.721, -5.034, 9.473], [-7.262, -2.52, 9.468], [-5.809, 0.001, 9.462], [-5.816, -5.032, 9.469], [-4.356, -2.517, 9.479], [-2.904, -0.001, 9.47], [-0.006, -0.005, 9.466], [-7.267, 0.839, 8.089], [-13.08, -4.196, 8.089], [-11.627, -1.678, 8.089], [-4.36, 0.839, 8.089], [-10.173, -4.196, 8.089], [-8.72, -1.678, 8.089], [-8.72, -6.713, 8.089], [-7.267, -4.196, 8.089], [-5.813, -1.678, 8.089], [-15.987, -4.196, 8.089], [-4.36, -4.196, 8.089], [-2.907, -1.678, 8.089], [-10.173, 0.839, 8.089], [-14.537, -5.033, 6.59], [-13.083, -2.516, 6.59], [-11.63, 0.001, 6.59], [-11.63, -5.033, 6.59], [-10.177, -2.516, 6.59], [-8.723, 0.001, 6.59], [-8.723, -5.033, 6.59], [-7.27, -2.516, 6.59], [-5.817, 0.001, 6.59], [-5.817, -5.033, 6.59], [-4.363, -2.516, 6.59], [-2.91, 0.001, 6.59], [-7.27, -7.551, 6.59], [-7.273, 0.84, 5.5], [-13.087, -4.195, 5.5], [-11.633, -1.677, 5.5], [-4.367, 0.84, 5.5], [-10.18, -4.195, 5.5], [-8.727, -1.677, 5.5], [-8.727, -6.712, 5.5], [-7.273, -4.195, 5.5], [-5.82, -1.677, 5.5], [-15.993, -4.195, 5.5], [-4.367, -4.195, 5.5], [-2.913, -1.677, 5.5], [-10.18, 0.84, 5.5], [-13.391, -4.774, 14.821], [-11.549, -1.945, 14.865], [-16.833, -6.699, 14.812], [-10.442, -5.929, 14.855], [-8.64, -3.151, 14.857], [-13.508, -8.651, 14.81], [-17.297, -3.574, 14.851], [-14.826, -1.626, 14.867], [-20.21, -6.529, 14.866], [-14.146, -4.709, 18.024], [-11.754, -2.146, 18.134], [-16.594, -7.158, 18.03], [-10.764, -5.542, 18.107], [-8.399, -2.997, 18.118], [-13.224, -8.072, 18.008], [-17.553, -3.808, 18.106], [-15.139, -1.338, 18.134], [-19.994, -6.363, 18.136], [-16.177, -5.228, 21.071], [-13.755, -2.711, 21.071], [-11.333, -0.194, 21.071], [-12.786, -6.067, 21.071], [-10.364, -3.55, 21.071], [-7.942, -1.033, 21.071], [-9.395, -6.906, 21.071], [-6.973, -4.389, 21.071], [-4.55, -1.872, 21.071], [-12.302, -4.109, 23.932], [-9.879, -1.592, 23.932], [-14.724, -6.627, 23.932], [-8.91, -4.948, 23.932], [-6.488, -2.431, 23.932], [-11.333, -7.466, 23.932], [-15.693, -3.27, 23.932], [-13.27, -0.753, 23.932], [-18.115, -5.788, 23.932]]}, "structure_relaxed_by_DFT": {"cell_angstrom": [[-10.173, 2.517, 0.0], [-7.267, -7.552, 0.0], [0.0, 0.0, 29.431]], "elements": ["W", "W", "W", "W", "W", "W", "W", "W", "W", "W", "W", "W", "W", "C", "C", "C", "C", "C", "C", "C", "C", "C", "C", "C", "C", "C", "W", "W", "W", "W", "W", "W", "W", "W", "W", "W", "W", "W", "W", "C", "C", "C", "C", "C", "C", "C", "C", "C", "C", "C", "C", "C", "W", "W", "W", "W", "W", "W", "W", "W", "W", "W", "W", "W", "W", "C", "C", "C", "C", "C", "C", "C", "C", "C", "C", "C", "C", "C", "Pb", "Pb", "Pb", "Pb", "Pb", "Pb", "Pb", "Pb", "Pb", "Pb", "Pb", "Pb", "Pb", "Pb", "Pb", "Pb", "Pb", "Pb", "Pb", "Pb", "Pb", "Pb", "Pb", "Pb", "Pb", "Pb", "Pb", "Pb", "Pb", "Pb", "Pb", "Pb", "Pb", "Pb", "Pb", "Pb"], "positions_angstrom": [[-14.588, -5.058, 12.246], [-13.094, -2.521, 12.307], [-11.617, -0.008, 12.307], [-11.625, -5.036, 12.271], [-10.151, -2.516, 12.269], [-8.672, -0.034, 12.247], [-8.721, -5.036, 12.31], [-7.269, -2.52, 12.27], [-5.806, 0.059, 12.245], [-5.827, -5.054, 12.268], [-4.36, -2.503, 12.306], [-2.919, 0.02, 12.268], [-7.267, -7.551, 12.27], [-7.267, 0.839, 10.89], [-13.098, -4.196, 10.934], [-11.632, -1.687, 10.936], [-4.349, 0.856, 10.899], [-10.172, -4.197, 10.926], [-8.712, -1.696, 10.9], [-8.72, -6.71, 10.926], [-7.27, -4.197, 10.925], [-5.806, -1.662, 10.933], [-16.007, -4.195, 10.9], [-4.366, -4.187, 10.936], [-2.897, -1.678, 10.936], [-10.165, 0.824, 10.933], [-14.537, -5.031, 9.455], [-13.084, -2.515, 9.475], [-11.627, -0.004, 9.474], [-11.628, -5.028, 9.462], [-10.175, -2.521, 9.463], [-8.722, -0.004, 9.455], [-8.72, -5.034, 9.469], [-7.262, -2.519, 9.462], [-5.809, 0.001, 9.454], [-5.817, -5.032, 9.462], [-4.357, -2.515, 9.474], [-2.903, 0.001, 9.462], [-0.005, -0.004, 9.462], [-7.267, 0.839, 8.089], [-13.08, -4.196, 8.089], [-11.627, -1.678, 8.089], [-4.36, 0.839, 8.089], [-10.173, -4.196, 8.089], [-8.72, -1.678, 8.089], [-8.72, -6.713, 8.089], [-7.267, -4.196, 8.089], [-5.813, -1.678, 8.089], [-15.987, -4.196, 8.089], [-4.36, -4.196, 8.089], [-2.907, -1.678, 8.089], [-10.173, 0.839, 8.089], [-14.537, -5.033, 6.59], [-13.083, -2.516, 6.59], [-11.63, 0.001, 6.59], [-11.63, -5.033, 6.59], [-10.177, -2.516, 6.59], [-8.723, 0.001, 6.59], [-8.723, -5.033, 6.59], [-7.27, -2.516, 6.59], [-5.817, 0.001, 6.59], [-5.817, -5.033, 6.59], [-4.363, -2.516, 6.59], [-2.91, 0.001, 6.59], [-7.27, -7.551, 6.59], [-7.273, 0.84, 5.5], [-13.087, -4.195, 5.5], [-11.633, -1.677, 5.5], [-4.367, 0.84, 5.5], [-10.18, -4.195, 5.5], [-8.727, -1.677, 5.5], [-8.727, -6.712, 5.5], [-7.273, -4.195, 5.5], [-5.82, -1.677, 5.5], [-15.993, -4.195, 5.5], [-4.367, -4.195, 5.5], [-2.913, -1.677, 5.5], [-10.18, 0.84, 5.5], [-13.402, -4.777, 14.752], [-11.544, -1.978, 14.793], [-16.776, -6.72, 14.753], [-10.418, -5.903, 14.79], [-8.611, -3.15, 14.786], [-13.452, -8.639, 14.749], [-17.292, -3.574, 14.79], [-14.829, -1.596, 14.789], [-20.138, -6.506, 14.79], [-14.104, -4.711, 17.952], [-11.778, -2.135, 17.938], [-16.626, -7.125, 17.976], [-10.766, -5.573, 17.927], [-8.445, -3.028, 17.938], [-13.27, -8.108, 17.972], [-17.546, -3.786, 17.944], [-15.129, -1.343, 17.918], [-20.013, -6.377, 17.937], [-16.167, -5.229, 20.811], [-13.745, -2.712, 20.811], [-11.322, -0.194, 20.811], [-12.776, -6.068, 20.811], [-10.354, -3.551, 20.811], [-7.931, -1.034, 20.811], [-9.385, -6.907, 20.811], [-6.962, -4.39, 20.811], [-4.54, -1.873, 20.811], [-12.291, -4.11, 23.671], [-9.869, -1.593, 23.671], [-14.714, -6.628, 23.671], [-8.9, -4.949, 23.671], [-6.478, -2.432, 23.671], [-11.322, -7.467, 23.671], [-15.682, -3.271, 23.671], [-13.26, -0.754, 23.671], [-18.105, -5.788, 23.671]]}, "work_of_adhesion_is_capped": "The calculated work to part is larger than the metal's own work of cohesion, so the work of adhesion is the latter. The work to part is the interface's, and a margin of under about 0.1 J/m² doesn't settle which would break first.", "run_times": ["search of a film's placings with PET-MAD (114 atoms): 112 s on 16 vCPUs (AMD EPYC).", "r²SCAN+rVV10 relaxation of a slab, 6 runs (36 to 114 atoms): 40 to 522 s each on 16 vCPUs (AMD EPYC, Intel Xeon)."]}